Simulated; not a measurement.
{"formula": "RbTlIBr", "space_group": "P4/mmm", "property": "orbital make-up of the electronic states", "method": {"name": "r²SCAN+rVV10, with Löwdin's projections of the states", "program": "our DFT code", "known_error": "In our tests on 61 crystals, our DFT code and VASP agreed within 0.05 eV on a centre and 1 point on a share nine times in ten, but another choice of orbitals often changes a share by 10 to 60% of itself, and typically moves a centre by 0.1 eV, or by 0.3 for an early metal's d and 0.7 for a metal's p."}, "notes": ["Our DFT code projects the states on free atoms' orbitals, made orthogonal by Löwdin's method, and our own script averages over energy, so counts and shares are approximate.", "A shell's centre is the mean energy of the middle 80% of its filled states, over all its element's atoms, and its marks are the means around their 10% and 90% points. Its count includes its share of the bonds, so a formally empty shell has one too.", "Energies are from the valence-band top, and states are counted down to −17 eV. A shell may have gaps between its marks, so its centre is a mean and needn't be a level. Weight in a distant band can pull a mark far out, and the centre too.", "The shares of the highest filled and the lowest empty state are means over any states that are degenerate with them. Those within 0.3 eV can differ, since a flatter band nearby can outweigh that state.", "The rest of the states lies in shells that aren't named, such as most elements' outer s, or in no orbital, as between the atoms. Most metals' empty p shells aren't projected on, so their neighbours' counts and shares take in part of that weight.", "These states are calculated without spin–orbit coupling, which would split Br 4p, I 5p, Rb 4p and Tl 6p.", "The remaining notes are on the crystal's structure and ground state.", "Without spin–orbit coupling, the gap in r²SCAN+rVV10 of a halide of Tl or Pb is typically about 10% too narrow.", "With spin–orbit coupling a gap in r²SCAN+rVV10 is usually too narrow, so it needn't be nearer the real one than the gap without."], "structure": {"cell": {"a": 4.94, "c": 6.879}, "sites": [["Rb", "1a", 0, 0, 0], ["Tl", "1d", 0.5, 0.5, 0.5], ["I", "1c", 0.5, 0.5, 0], ["Br", "1b", 0, 0, 0.5]], "relaxed_in": "r²SCAN+rVV10", "starting_structure": "a calculated one from the Alexandria database"}, "values": {"filled_shells": {"Rb 4p": {"electrons_per_atom": 6.0, "centre_eV": -9.93, "lower_mark_eV": -10.1, "upper_mark_eV": -9.8}, "Tl 6s": {"electrons_per_atom": 2.0, "centre_eV": -4.04, "lower_mark_eV": -4.8, "upper_mark_eV": -0.7}, "Tl 6p": {"electrons_per_atom": 0.8, "centre_eV": null, "lower_mark_eV": null, "upper_mark_eV": -1.1}, "I 5p": {"electrons_per_atom": 5.6, "centre_eV": -1.41, "lower_mark_eV": -2.3, "upper_mark_eV": -0.8}, "Br 4p": {"electrons_per_atom": 5.5, "centre_eV": -1.54, "lower_mark_eV": -2.3, "upper_mark_eV": -1.0}}, "shares_within_0.3_eV_of_the_valence_band_top_percent": {"I 5p": 51, "Tl 6s": 26, "Br 4p": 20, "Tl 6p": 2, "the rest": 1}, "shares_within_0.3_eV_of_the_conduction_band_bottom_percent": {"Tl 6p": 87, "Br 4p": 2, "I 5p": 1, "the rest": 11}, "shares_of_the_highest_filled_state_percent": {"I 5p": 43, "Tl 6s": 29, "Br 4p": 27, "the rest": 1}, "shares_of_the_lowest_empty_state_percent": {"Tl 6p": 89, "the rest": 11}}, "ground_state": {"method": "r²SCAN+rVV10", "program": "our DFT code", "energy_above_hull_meV_per_atom": 59, "magnetic_order": "none"}, "notes_on_the_results": {"notes": ["Part of Tl 6p lies far down, among the s bands, which pull its lower mark down to −12.8 eV, and can pull its centre too, which comes out at −3.07 eV, so neither is given as a value.", "The highest energy at which Rb 4p holds most of the states is −9.67 eV, and the next band begins 4.65 eV above that."]}, "run_times": {"this_property": ["Our DFT code, r²SCAN+rVV10 single point with density of states (4 atoms, 100 k-points, 968-point k-mesh for the density of states): 27 s on 4 vCPUs (Intel Xeon)."]}}